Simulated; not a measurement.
{"formula": "YNi2Al5", "space_group": "Immm", "property": "orbital make-up of the electronic states", "method": {"name": "r²SCAN, with Löwdin's projections of the states", "program": "our DFT code", "known_error": "In our tests on 61 crystals, our DFT code and VASP agreed within 0.05 eV on a centre and 1 point on a share nine times in ten, but another choice of orbitals often changes a share by 10 to 60% of itself, and typically moves a centre by 0.1 eV, or by 0.3 for an early metal's d and 0.7 for a metal's p."}, "notes": ["Our DFT code projects the states on free atoms' orbitals, made orthogonal by Löwdin's method, and our own script averages over energy, so counts and shares are approximate.", "A shell's centre is the mean energy of the middle 80% of its filled states, over all its element's atoms, and its marks are the means around their 10% and 90% points. Its count includes its share of the bonds, so a formally empty shell has one too.", "Energies are from the Fermi level, and states are counted down to −12 eV, or −17 for Y 4d and Al 3p. A shell may have gaps between its marks, so its centre is a mean and needn't be a level. Weight in a distant band can pull a mark far out, and the centre too.", "Densities of states are of both spins, and are converged to about 5%, except beside narrow peaks and in dips. Those at the Fermi level are averaged over about 0.1 eV, so beside a steep edge they take in its tail.", "The rest of the states lies in shells that aren't named, such as most elements' outer s, or in no orbital, as between the atoms. Most metals' empty p shells aren't projected on, so their neighbours' counts and shares take in part of that weight.", "The d shell of Y is wide enough to take in part of the neighbours' states, so its weight in the filled states and at the Fermi level can be too high."], "structure": {"cell": {"a": 3.898, "b": 7.054, "c": 9.39}, "sites": [["Y", "2a", 0, 0, 0], ["Ni", "4j", 0.5, 0, 0.2562], ["Al", "2d", 0.5, 0, 0.5], ["Al", "8l", 0, 0.1892, 0.3418]], "relaxed_in": "r²SCAN", "starting_structure": "a calculated one, made by putting other elements into a structure from the Materials Project or the Crystallography Open Database and relaxing it with the learned potential PET-OMat"}, "values": {"filled_shells": {"Y 4d": {"electrons_per_atom": 2.1, "centre_eV": -2.39, "lower_mark_eV": -5.9, "upper_mark_eV": -0.5}, "Ni 3d": {"electrons_per_atom": 8.9, "centre_eV": -2.46, "lower_mark_eV": -3.7, "upper_mark_eV": -1.3}, "Al 3p": {"electrons_per_atom": 2.3, "centre_eV": -3.74, "lower_mark_eV": -7.8, "upper_mark_eV": -0.8}}, "states_at_the_fermi_level_per_eV_per_atom": 0.28, "mean_states_per_eV_per_atom_in_ranges_from_the_fermi_level": {"−1.5 to 0 eV": 0.5, "−0.3 to 0 eV": 0.29, "0 to 0.3 eV": 0.28, "0 to 1.5 eV": 0.29}, "shares_at_the_fermi_level_percent": {"Al 3p": 42, "Ni 3d": 25, "Y 4d": 19, "the rest": 14}, "states_at_the_fermi_level_per_eV_per_atom_of_its_element": {"Y 4d": 0.43, "Ni 3d": 0.28, "Al 3p": 0.19}}, "ground_state": {"method": "r²SCAN", "program": "our DFT code", "energy_above_hull_meV_per_atom": 10, "magnetic_order": "none"}, "notes_on_the_results": {"notes": ["Within 1.5 eV of the Fermi level the density of states, per eV and atom and averaged over about 0.1 eV, is highest (0.83) at the lower end of that range. Within 1.5 eV of the Fermi level it is lowest (0.24) at +1.15 eV."]}, "run_times": {"this_property": ["Our DFT code, r²SCAN single point with density of states (8 atoms, 10×10×10 k-mesh, 19×19×19 k-mesh for the density of states): 30 s on 16 vCPUs (AMD EPYC)."]}}